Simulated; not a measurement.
{"formula": "B2SeS2", "space_group": "I4_1md", "property": "effective masses", "method": {"name": "r²SCAN without spin–orbit coupling or phonons, as the bare bands' conductivity masses, averaged over each edge's carriers at 300 K", "program": "The DFT code and BoltzTraP2 26.3.1", "known_error": "In our tests against HSE06 with spin–orbit coupling, r²SCAN's mean masses were 8% off for the electrons of 12 semiconductors and 13% off for the holes of nine, which were mostly too light."}, "notes": ["A carrier's mass is the harmonic mean over directions.", "The distance to the next band is the least at one k-point, among the states within 0.1 eV of the edge.", "Spin–orbit coupling splits a degenerate valence top, and can make the holes' density-of-states mass lighter.", "The remaining notes are on the crystal's structure and ground state.", "The gap in r²SCAN is typically 20 to 30% too narrow, by our tests."], "structure": {"cell": {"a": 6.008, "c": 8.811}, "sites": [["B", "8b", 0, 0.2235, 0], ["Se", "4a", 0, 0, 0.6168], ["S", "8b", 0, 0.2641, 0.2163]], "relaxed_in": "r²SCAN", "starting_structure": "a calculated one from the Alexandria database"}, "values": {"electron_mass_mₑ": 0.54, "electron_masses_by_direction_mₑ": {"in the ab plane": 0.59, "along c": 0.46}, "electron_density_of_states_mass_mₑ": 0.56, "effective_density_of_conduction_states_at_300_K_per_cm3": 1.1e+19, "conduction_bottom_at": "Γ", "distance_to_the_next_conduction_band_eV": 0.27, "hole_mass_mₑ": 0.86, "hole_masses_by_direction_mₑ": {"in the ab plane": 0.75, "along c": 1.2}, "hole_density_of_states_mass_mₑ": 1.5, "effective_density_of_valence_states_at_300_K_per_cm3": 4.7e+19, "valence_top_at": "Γ", "distance_to_the_next_valence_band_eV": 0.0}, "ground_state": {"method": "r²SCAN", "program": "dft", "energy_above_hull_meV_per_atom": 59, "magnetic_order": "none"}, "notes_on_the_results": {"notes": ["Two bands meet at the valence top."]}, "run_times": {"this_property": ["r²SCAN single point with band energies, 2 runs (10 atoms, 75 k-points): 12 s (bands at 40 k-points) and 21 s (bands at 85 k-points) on 4 vCPUs (AMD EPYC).", "r²SCAN single point with band energies, 4 runs (10 atoms, 75 k-points): from 10 s (bands at 252 k-points) to 14 s (bands at 320 k-points) on 16 vCPUs (AMD EPYC), summing to 48 s.", "BoltzTraP2, band interpolation and Boltzmann transport (10 atoms, 5 bands, 547 irreducible k-points): 17 s on 4 vCPUs (Intel Xeon).", "Together these used 16 vCPU-minutes."]}}